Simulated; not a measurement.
{"formula": "BN", "space_group": "P6_3/mmc", "property": "point defect", "of": {"defect": "W on B's site"}, "method": {"name": "r²SCAN+rVV10 supercell at one k-point, searched from several starting structures in PBEsol, corrected for its size, and set against HSE06's band edges, with the energies of the states that are stable or nearly so from a larger supercell of 200 atoms", "program": "VASP 6.6.1, with our DFT code for the band edges and the permittivity, and pydefect 0.10.1 for the correction", "known_error": "Twenty-nine levels of Ti to Cu, nearly all in tetrahedral semiconductors, were 0.2 eV from measured ones on average, but both in gaps of over 3.5 eV were 0.8 too high; formation energies were 0.5 eV off for Schottky and Frenkel pairs, nearly all in halides, and a like calculation of neutral oxygen vacancies was 0.8 eV off; those tests had no larger supercell and no 4d or 5d guest."}, "notes": ["Charges from +3 to −3 were calculated, in a supercell of 96 atoms whose images lie 9.9 Å apart. There, at one mean-value k-point, away from Γ, VASP relaxed 21 defect structures with PBEsol, and then, with r²SCAN+rVV10, the best at each charge that the defect held. A relaxation stops, often at its first step in the second functional, once it is predicted to gain under 4 meV more in the first or 8 meV in the second, and that gain is counted. One that runs out of steps may have up to 50 meV left. The size correction (after Kumagai and Oba) uses a static permittivity of 3.2 to 6.3 by axis.", "Spin–orbit coupling is left out, though it is strong in the 5d shell of W, so any level or spin that involves that shell is less sure.", "The remaining notes are on the crystal's structure and ground state.", "The gap in r²SCAN+rVV10 is typically 20 to 30% too narrow, by our tests."], "caution": "Some of these results are doubtful; see the notes after them.", "values": {"host_band_gap_eV": 5.52, "stable_charges": [2, 1, 0, -1, -2], "transition_levels": [{"charges": "+2/+1", "above_valence_band_eV": 1.02, "below_conduction_band_eV": 4.5}, {"charges": "+1/0", "above_valence_band_eV": 3.05, "below_conduction_band_eV": 2.47}, {"charges": "0/-1", "above_valence_band_eV": 3.76, "below_conduction_band_eV": 1.76}, {"charges": "-1/-2", "above_valence_band_eV": 5.42, "below_conduction_band_eV": 0.1}], "formation_energy_with_fermi_level_at_valence_band_top_eV": {"+3": 2.5, "+2": 2.29, "+1": 3.31, "0": 6.36, "-1": 10.12, "-2": 15.53, "-3": 21.88}, "formation_energy_with_fermi_level_in_mid_gap_eV": 6.07, "growth_for_these_energies": {"favours_the_defect": "most", "chemical_potentials_from_elements_at_0_K_eV": {"W": 0.0, "B": -1.75}, "in_equilibrium_with": ["solid WN from OQMD"]}, "unpaired_electrons": {"+2": 1, "+1": 2, "0": 1, "-1": 0, "-2": 1}, "capture_of_a_carrier": {"charge_before": 0, "captures": "hole", "zero_phonon_line_eV": 3.05, "relaxation_energy_eV": 0.71, "mean_phonon_energy_meV": 97, "huang_rhys_factor": 7.4, "classical_barrier_to_nonradiative_capture_eV": 1.92, "emission_peak_if_radiative_eV": 2.34, "emission_width_at_300_K_eV": 0.63}}, "structure": {"cell": {"a": 2.501, "c": 6.526}, "sites": [["B", "2c", "1/3", "2/3", 0.25], ["N", "2d", "1/3", "2/3", 0.75]], "relaxed_in": "r²SCAN+rVV10", "starting_structure": "a measured one from the Crystallography Open Database"}, "ground_state": {"method": "r²SCAN+rVV10", "program": "our DFT code", "energy_above_hull_meV_per_atom": 0, "magnetic_order": "none"}, "notes_on_the_results": {"notes": ["Aligned by the mean electrostatic potential, HSE06's valence-band top lies 0.54 eV below r²SCAN+rVV10's, and its conduction-band bottom 0.23 eV above r²SCAN+rVV10's, whose gap is 4.76 eV with the supercell's settings. Unless it is said below, a deep level stays put while those edges move, so its depth changes by that edge's shift.", "With r²SCAN+rVV10, VASP also relaxed the states that are stable or nearly so in a larger supercell, of 200 atoms whose images lie 12.5 Å apart, and corrected them likewise. That changed their energies by −0.09 eV at +3, −0.04 eV at +2, −0.03 eV at +1, −0.02 eV at 0, −0.05 eV at −1 and −0.13 eV at −2. The results include those changes, while the structures, the relaxation that follows a capture and any other state's energy are the first cell's. Counting from the valence-band top, the first cell alone gave (+2/+1) at 1.00 eV; (+1/0) at 3.04 eV; (0/−1) at 3.79 eV; (−1/−2) at 5.50 eV.", "At a charge of +2, with one unpaired electron and 83% of the atoms' spin on one W, it has 4 N at 1.86 to 2.17 Å, where B had 3 N at 1.44 Å, and lies 1.2 Å off the site. At a charge of +1, with two unpaired electrons and 85% of the atoms' spin on one W, it has 4 N at 1.91 to 2.21 Å, where B had 3 N at 1.44 Å, and lies 1.3 Å off the site. At a charge of 0, with one unpaired electron and 79% of the atoms' spin on one W, it has 4 N at 1.93 to 2.22 Å and 1 B at 2.34 Å, where B had 3 N at 1.44 Å, and lies 1.4 Å off the site. At a charge of −1, it has 4 N at 1.96 to 2.20 Å and 3 B at 2.34 Å, where B had 3 N at 1.44 Å, and lies 1.5 Å off the site. At a charge of −2, with one unpaired electron and 75% of the atoms' spin on one W, it has 4 N at 2.02 to 2.13 Å and 3 B at 2.26 to 2.29 Å, where B had 3 N at 1.44 Å, and lies 1.5 Å off the site.", "At a charge of 0 the defect can capture a hole from the valence-band top, which frees 3.05 eV. The atoms then move, by 2.1 amu^½ Å in mass-weighted distance, and give 0.71 eV to phonons, so the emission peaks at 2.34 eV. Of that relaxation, 0.13 eV is the correction for the cell's size, mostly for the ions' polarisation beyond it. The motion and its forces are only those within the cell. By the forces that set off that motion, the phonons' mean energy is 97 meV, and so the Huang–Rhys factor is 7.4. That makes the band 0.62 eV wide at half its height in the cold, and 0.63 eV at 300 K. The two states' parabolas cross 1.9 eV up, which is the classical barrier to capture without light. Any error in HSE06's gap passes into these energies. Stiff modes rule the phonons' mean energy, so the Huang–Rhys factor is a lower bound. This isn't the light of a transition within W's own d or f shells, which wasn't calculated. In our tests in GaN, this method's emission peaks were 0.15 to 0.9 eV too low.", "At a charge of −3 at least one starting structure didn't settle, or rearranged the whole cell, and is left out. Where W has a partly filled d or f shell, its levels are less sure, since r²SCAN misplaces such a shell. That near the conduction-band bottom, and at so high a charge, (−1/−2) may not lie in the gap at all, given the error of the correction for the cell's size.", "N₂ is taken as no richer than at 1000 K and 1 bar, and all else is at 0 K. The supercell's shape and volume were held, and the strain around this W reaches its images, so the formation energies may be too high or too low.", "At a charge of −3, where it isn't stable, the last carriers may be the band's own, which only so small a cell holds near the defect. The size correction reaches 3.9 eV in the first supercell, so the energy at a charge of +3, +2 and −3 is less sure. The level (−1/−2) lies inside r²SCAN's own conduction band, and would leave the gap if it moved with that edge to HSE06's. Each charge's spin was chosen at a k-point that splits degenerate levels, and in PBEsol unless another came close there, so a higher one may be the true one. Only the nearest neighbours are listed, so longer bonds may be left out. HSE06 often makes so wide a gap too narrow, by a few tenths of an eV or, in the widest, by over 2 eV, so levels may lie further from one edge or both than is given, and one just inside the true gap may be missed. The edges' error also passes into the formation energies of charged states, and of those with a shallow or localised carrier.", "The functionals r²SCAN+rVV10, HSE06 and DD-RSH-CAM agree that this defect can turn positive (a donor level) or negative (an acceptor level), but not on its charges: in r²SCAN+rVV10 and HSE06 it is stable at a charge of +2, +1, 0, −1 and −2; in DD-RSH-CAM at +3, +2, +1, 0, −1 and −2. A level counts here however deep it is, and needn't dope the crystal. Of the levels that can be compared, (−1/−2) differs most: r²SCAN+rVV10, HSE06 and DD-RSH-CAM put it 98%, 99% and 91% of the way up their gaps, and differ by 8% of the gap. These results aren't independent: each hybrid starts from r²SCAN+rVV10's structures and spins and tries no other charge, and r²SCAN+rVV10 takes HSE06's band edges.", "Across a series of dopants on B's site in this crystal, r²SCAN+rVV10, HSE06 and DD-RSH-CAM mostly agree on the trend of the levels that all three give as values. Among 12 dopants, 66 pairs of those levels have the same charges and lie at least 5% of the gap apart in some functional, and all three put 54 of these pairs in the same order. That leaves out any level that one of them doesn't settle, on which they may agree less. On whether a dopant can turn positive, negative, both or neither anywhere in the gap, they agree for 9 of the 9 whose stable charges all three give."]}, "run_times": {"this_property": ["Our DFT code, r²SCAN single point, 2 runs (4 atoms): 3 s (324 k-points) and 7 s (1,350 k-points) on 4 vCPUs.", "Our DFT code, r²SCAN single point with band energies, 4 runs (4 atoms): from 2 s (720 k-points, bands at 4 k-points) to 4 s (324 k-points, bands at 140 k-points) on 4 vCPUs, summing to 12 s.", "Our DFT code, HSE06 single point with band energies (4 atoms, 192 k-points, bands at 6 k-points): 12 s on 16 vCPUs (AMD EPYC).", "Our DFT code, r²SCAN DFPT Γ-point phonons, permittivity and Born charges with their ground state (4 atoms, 324 k-points, further k-points of its own for the field's response): 8 s on 4 vCPUs (Intel Xeon 6975P-C).", "pydefect, finite-size charge corrections, 31 runs: 2 to 4 s each on 4 vCPUs (AMD EPYC), summing to 71 s.", "Its runs, timed or not, include those on the perfect crystal, and any on an element, but not those behind its hull of competing phases."]}}